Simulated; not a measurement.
{"formula": "Ca8Cu2Au", "space_group": "Cm", "property": "electric field gradients and quadrupole couplings", "method": {"name": "r²SCAN", "program": "dft", "known_error": "These runs use's own PAW data, which differ from the ground state's."}, "notes": ["The gradients are for atoms at rest. Vzz is the tensor's principal value of largest size. A coupling is the size of eQVzz/h, for the isotope's tabulated quadrupole moment Q (Stone, IAEA, INDC(NDS)-0833, 2021). A site's number counts its element's sites in the structure's order.", "Spin–orbit coupling is left out, which can move the gradients at and beside Au. In our tests it moved some heavy elements' by next to nothing, and Bi's in Bi₂Se₃ by over half."], "caution": "Some of these results are doubtful; see the notes after them.", "structure": {"cell": {"a": 8.835, "b": 13.129, "c": 6.468, "beta": 108.35}, "sites": [["Ca", "2a", 0, 0, 0], ["Ca", "2a", 0.2845, 0, 0.6214], ["Ca", "4b", 0.1342, 0.2899, 0.7936], ["Ca", "4b", 0.3467, 0.3689, 0.396], ["Ca", "4b", 0.4298, 0.1343, 0.1898], ["Cu", "4b", 0.1477, 0.1859, 0.3278], ["Au", "2a", 0.6399, 0, 1.0073]], "relaxed_in": "r²SCAN", "starting_structure": "a calculated one from the Alexandria database"}, "values": {"sites": {"Ca1": {"Vzz_1e21_V_per_m2": 0.8, "asymmetry": 0.69, "isotope": "43Ca", "quadrupole_coupling_size_MHz": 0.786, "highest_NQR_line_MHz": 0.16}, "Ca2": {"Vzz_1e21_V_per_m2": 1.96, "asymmetry": 0.87, "isotope": "43Ca", "quadrupole_coupling_size_MHz": 1.93, "highest_NQR_line_MHz": 0.381}, "Ca3": {"Vzz_1e21_V_per_m2": -2.36, "asymmetry": 0.39, "isotope": "43Ca", "quadrupole_coupling_size_MHz": 2.33, "highest_NQR_line_MHz": 0.491}, "Ca4": {"Vzz_1e21_V_per_m2": 1.39, "asymmetry": 0.4, "isotope": "43Ca", "quadrupole_coupling_size_MHz": 1.37, "highest_NQR_line_MHz": 0.29}, "Ca5": {"Vzz_1e21_V_per_m2": 2.69, "asymmetry": 0.59, "isotope": "43Ca", "quadrupole_coupling_size_MHz": 2.66, "highest_NQR_line_MHz": 0.549}, "Cu": {"Vzz_1e21_V_per_m2": -3.16, "asymmetry": 0.62, "isotope": "63Cu", "quadrupole_coupling_size_MHz": 16.8, "highest_NQR_line_MHz": 8.93}, "Au": {"Vzz_1e21_V_per_m2": -9.52, "asymmetry": 0.2, "Vzz_axis": "towards a neighbouring Ca", "isotope": "197Au", "quadrupole_coupling_size_MHz": 126, "highest_NQR_line_MHz": 63.4}}}, "ground_state": {"method": "r²SCAN", "program": "dft", "energy_above_hull_meV_per_atom": 96, "magnetic_order": "none", "kind_of_order_is_decided_in_this_method": false}, "notes_on_the_results": {"notes": ["By Löwdin's projections in the DFT code, Au's d orbitals hold 9.68 electrons, and dxy + dx²−y² − (dxz + dyz)/2 − dz² is 0.00, with z along the axis of Vzz. These counts move charge from anions to cations, so they compare only between sites with like neighbours, and to about 0.03 electron. A positive imbalance makes Vzz more positive, but uneven p orbitals, which aren't counted, often outweigh it.", "The gradient at Au is less sure than the known error says. Those of linear gold(I) were 11 to 38% too small, and those of square-planar gold(III) up to 1.9 mm/s off, most of all where the measured one is near zero.", "At Ca1, Ca2, Ca3, Ca4, Ca5 and Cu, a coarser mesh of k-points may change the gradient by up to a quarter, or by 0.04 × 10²¹ V/m² where it is small.", "Where the asymmetry is near 1, Vzz's sign and axis say little."]}, "run_times": {"this_property": ["r²SCAN single point with electric field gradients (11 atoms, 576 k-points): 5.2 min on 4 vCPUs (Intel Xeon).", "r²SCAN single point with electric field gradients on a coarser k-mesh as a check (11 atoms, 270 k-points): 2.8 min on 4 vCPUs (Intel Xeon).", "r²SCAN single point (11 atoms, 270 k-points): 35 s on 16 vCPUs (AMD EPYC).", "Together these used 41 vCPU-minutes."]}}